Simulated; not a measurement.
{"series": "F at the O vacancy of amorphous Al₂O₃ in a stack of amorphous Al₂O₃ on amorphous SiO₂, by its depth at interface 1, amorphous Al₂O₃ under amorphous SiO₂", "what_changes": "its depth, and with it the local bonds and strain, which differ from site to site", "about": "These values are gathered from the members' own records, and the series may have further members that aren't given here. A pair of members is compared in the methods that have both. The methods disagree on it if two put it in opposite orders, each by more than any stated margin, and it's otherwise too close to tell if one is within that margin. Signs are counted likewise. A percentage is null where the mean size is within the margin. Agreement between methods doesn't show that they're right.", "quantities": [{"quantity": "the binding energy against the free atoms or radicals, in eV, with the Fermi level at mid-gap in amorphous Al₂O₃", "methods_and_checks": ["Plane-wave PAW DFT, with waves that fade out about a cutoff of 510 eV and end at 561, the one k-point (¼, ¼, ¼) and 0.01 eV of Gaussian smearing. The meta-GGA r²SCAN and the screened hybrid HSE06 each relaxed all the atoms, at a fixed lattice. The learned potential PET-MAD proposed the forms. Each defect is in its lowest held charge, and a group such as OH is whole unless a note says otherwise. A layer's band edges are calculated apart, in the same functional on a k-mesh, and lined up by the potential at its inner atoms. They are the bulk material's, and lack a thin layer's confinement, though a monolayer's are those of the lone sheet. A crystal's have r²SCAN's shift from spin–orbit coupling, which nothing else has, and a glass's lie in the tails of its bands. Against 10 measured activation energies of H₂'s reaction with dangling bonds and of the H's loss, with zero-point terms, HSE06 was 0.35 eV off on average (16% of their size). That missed our marks, but beat predicting no change between like cases. The others' mean misses were: HISS 0.36 eV (17%), r²SCAN 0.39 eV (18%). At the Si and Ge of a channel, its barriers counted from H₂ in the gas were on average 0.33 eV too low (21%), and its energies to free an H atom 0.48 eV too high (18%). Some of the measured barriers count from H₂ dissolved in the oxide, which could move that first error by 0.1 eV (6%) either way. Those are all in Si, SiGe, SiC or SiO₂, and no other material's, passivant's or step's energy was checked. r²SCAN's anharmonic X–H stretches were on average 2.6% from 12 measured ones, some of them on free surfaces. That failed our check, as it did no better between like cases than predicting no change. Against 10 measured levels of dangling bonds at Si and SiC under SiO₂, HSE06 was 0.58 eV off on average (28% of the gap). That failed our check, as it did no better between like cases than predicting no change. On Si its +1/0 levels were on average 0.31 eV too low (28%), and its 0/−1 levels 0.13 eV too high (12%). On SiC those of a C adatom over a second-layer C, which may not be the measured centre, were 2.01 eV too high (62%). Against 46 measured levels of main-group defects in bulk crystals, placed in the middle of such stacks' channels, HSE06 gave a value for 43, and was 0.13 eV off on average (7% of the gap). That missed our marks, but beat predicting no change between like cases. Against 24 measured levels of transition metals placed likewise, HSE06 was 0.18 eV off on average (13% of the gap). That passed our check. Against 9 measured levels in insulators, which are less surely assigned, HSE06 gave a value for 7, and was 0.54 eV off on average (8% of the insulator's calculated gap), mostly too low. That missed our marks, but beat predicting no change between like cases. Against 36 measured valence offsets at insulators, HSE06 was 0.73 eV off on average (36% of their size), mostly too low. That missed our marks, but beat predicting no change between like cases. HSE06's isotropic hyperfine couplings were a median of 22% from 9 measured ones. That missed our marks, but beat predicting no change between like cases."], "members": [{"member": "at a depth of 1.2 Å (O118, which was bonded to three Al)", "note": "At mid-gap HSE06 has the charge +2 when bare, and +1 with the passivant. Bare: In r²SCAN charge +2 lies 0.68 eV lower, by its relaxation alone, once the defect has moved to a site nearby, which isn't counted here. Bare: In HSE06 these atoms have left their sites in the clean stack, by up to 1.9 Å: in charge +2, Al8. The energies and levels of such a charge include that rearrangement. ", "r²SCAN": 6.51}, {"member": "at a depth of 2.1 Å (O98, which was bonded to three Al)", "note": "At mid-gap HSE06 has the charge +2 when bare, and +1 with the passivant. Bare: In HSE06 the far atoms' potential fits the model of charge +2 poorly, so its correction is less sure. With the passivant: In HSE06 these atoms have left their sites in the clean stack, by up to 2.2 Å: in charge −1, Al23. The energies and levels of such a charge include that rearrangement.", "HSE06": 5.43, "HISS": 5.42, "r²SCAN": 6.18}, {"member": "at a depth of 2.6 Å (O194, which was bonded to three Al)", "note": "At mid-gap HSE06 has the charge +2 when bare, and +1 with the passivant. Bare: In r²SCAN charge +2 lies 0.91 eV lower, by its relaxation alone, once the defect has moved to a site nearby, which isn't counted here. With the passivant: In HSE06 these atoms have left their sites in the clean stack, by up to 1.9 Å: in charge −1, F236. The energies and levels of such a charge include that rearrangement. With the passivant: In HSE06's charge −1 the stack has rebonded well beyond the defect, and an atom over 5 Å away has moved by over 1 Å. Its energy and levels include that rearrangement."}, {"member": "at a depth of 5.2 Å (O175, which was bonded to four Al)", "note": "At mid-gap HSE06 has the charge +2 when bare, and +1 with the passivant. Bare: In r²SCAN charge +2 lies 0.46 eV lower, by its relaxation alone, once the defect has moved to a site nearby, which isn't counted here. Bare: In HSE06 these atoms have left their sites in the clean stack, by up to 1.8 Å: in charge +2 and +1, O73. The energies and levels of such a charge include that rearrangement. Bare: In HSE06's charge +2 and +1 the stack has rebonded well beyond the defect, and an atom over 5 Å away has moved by over 1 Å. Its energy and levels include that rearrangement. With the passivant: In HSE06 these atoms have left their sites in the clean stack, by up to 1.7 Å: in charge +1, O188. The energies and levels of such a charge include that rearrangement."}]}, {"quantity": "the energy that passivation takes up, in eV, with atoms exchanged with their elements and the Fermi level at mid-gap in amorphous Al₂O₃", "methods_and_checks": ["Plane-wave PAW DFT, with waves that fade out about a cutoff of 510 eV and end at 561, the one k-point (¼, ¼, ¼) and 0.01 eV of Gaussian smearing. The meta-GGA r²SCAN and the screened hybrid HSE06 each relaxed all the atoms, at a fixed lattice. The learned potential PET-MAD proposed the forms. Each defect is in its lowest held charge, and a group such as OH is whole unless a note says otherwise. A layer's band edges are calculated apart, in the same functional on a k-mesh, and lined up by the potential at its inner atoms. They are the bulk material's, and lack a thin layer's confinement, though a monolayer's are those of the lone sheet. A crystal's have r²SCAN's shift from spin–orbit coupling, which nothing else has, and a glass's lie in the tails of its bands. Against 10 measured activation energies of H₂'s reaction with dangling bonds and of the H's loss, with zero-point terms, HSE06 was 0.35 eV off on average (16% of their size). That missed our marks, but beat predicting no change between like cases. The others' mean misses were: HISS 0.36 eV (17%), r²SCAN 0.39 eV (18%). At the Si and Ge of a channel, its barriers counted from H₂ in the gas were on average 0.33 eV too low (21%), and its energies to free an H atom 0.48 eV too high (18%). Some of the measured barriers count from H₂ dissolved in the oxide, which could move that first error by 0.1 eV (6%) either way. Those are all in Si, SiGe, SiC or SiO₂, and no other material's, passivant's or step's energy was checked. r²SCAN's anharmonic X–H stretches were on average 2.6% from 12 measured ones, some of them on free surfaces. That failed our check, as it did no better between like cases than predicting no change. Against 10 measured levels of dangling bonds at Si and SiC under SiO₂, HSE06 was 0.58 eV off on average (28% of the gap). That failed our check, as it did no better between like cases than predicting no change. On Si its +1/0 levels were on average 0.31 eV too low (28%), and its 0/−1 levels 0.13 eV too high (12%). On SiC those of a C adatom over a second-layer C, which may not be the measured centre, were 2.01 eV too high (62%). Against 46 measured levels of main-group defects in bulk crystals, placed in the middle of such stacks' channels, HSE06 gave a value for 43, and was 0.13 eV off on average (7% of the gap). That missed our marks, but beat predicting no change between like cases. Against 24 measured levels of transition metals placed likewise, HSE06 was 0.18 eV off on average (13% of the gap). That passed our check. Against 9 measured levels in insulators, which are less surely assigned, HSE06 gave a value for 7, and was 0.54 eV off on average (8% of the insulator's calculated gap), mostly too low. That missed our marks, but beat predicting no change between like cases. Against 36 measured valence offsets at insulators, HSE06 was 0.73 eV off on average (36% of their size), mostly too low. That missed our marks, but beat predicting no change between like cases. HSE06's isotropic hyperfine couplings were a median of 22% from 9 measured ones. That missed our marks, but beat predicting no change between like cases."], "members": [{"member": "at a depth of 1.2 Å (O118, which was bonded to three Al)", "note": "At mid-gap HSE06 has the charge +2 when bare, and +1 with the passivant. Bare: In r²SCAN charge +2 lies 0.68 eV lower, by its relaxation alone, once the defect has moved to a site nearby, which isn't counted here. Bare: In HSE06 these atoms have left their sites in the clean stack, by up to 1.9 Å: in charge +2, Al8. The energies and levels of such a charge include that rearrangement. "}, {"member": "at a depth of 2.1 Å (O98, which was bonded to three Al)", "note": "At mid-gap HSE06 has the charge +2 when bare, and +1 with the passivant. Bare: In HSE06 the far atoms' potential fits the model of charge +2 poorly, so its correction is less sure. With the passivant: In HSE06 these atoms have left their sites in the clean stack, by up to 2.2 Å: in charge −1, Al23. The energies and levels of such a charge include that rearrangement.", "HSE06": -4.65, "HISS": -4.77, "r²SCAN": -5.33}, {"member": "at a depth of 2.6 Å (O194, which was bonded to three Al)", "note": "At mid-gap HSE06 has the charge +2 when bare, and +1 with the passivant. Bare: In r²SCAN charge +2 lies 0.91 eV lower, by its relaxation alone, once the defect has moved to a site nearby, which isn't counted here. With the passivant: In HSE06 these atoms have left their sites in the clean stack, by up to 1.9 Å: in charge −1, F236. The energies and levels of such a charge include that rearrangement. With the passivant: In HSE06's charge −1 the stack has rebonded well beyond the defect, and an atom over 5 Å away has moved by over 1 Å. Its energy and levels include that rearrangement."}, {"member": "at a depth of 5.2 Å (O175, which was bonded to four Al)", "note": "At mid-gap HSE06 has the charge +2 when bare, and +1 with the passivant. Bare: In r²SCAN charge +2 lies 0.46 eV lower, by its relaxation alone, once the defect has moved to a site nearby, which isn't counted here. Bare: In HSE06 these atoms have left their sites in the clean stack, by up to 1.8 Å: in charge +2 and +1, O73. The energies and levels of such a charge include that rearrangement. Bare: In HSE06's charge +2 and +1 the stack has rebonded well beyond the defect, and an atom over 5 Å away has moved by over 1 Å. Its energy and levels include that rearrangement. With the passivant: In HSE06 these atoms have left their sites in the clean stack, by up to 1.7 Å: in charge +1, O188. The energies and levels of such a charge include that rearrangement."}]}, {"quantity": "the level +1/0 with the passivant, in eV over the valence edge of amorphous Al₂O₃", "methods_and_checks": ["Plane-wave PAW DFT, with waves that fade out about a cutoff of 510 eV and end at 561, the one k-point (¼, ¼, ¼) and 0.01 eV of Gaussian smearing. The meta-GGA r²SCAN and the screened hybrid HSE06 each relaxed all the atoms, at a fixed lattice. The learned potential PET-MAD proposed the forms. Each defect is in its lowest held charge, and a group such as OH is whole unless a note says otherwise. A layer's band edges are calculated apart, in the same functional on a k-mesh, and lined up by the potential at its inner atoms. They are the bulk material's, and lack a thin layer's confinement, though a monolayer's are those of the lone sheet. A crystal's have r²SCAN's shift from spin–orbit coupling, which nothing else has, and a glass's lie in the tails of its bands. Against 10 measured activation energies of H₂'s reaction with dangling bonds and of the H's loss, with zero-point terms, HSE06 was 0.35 eV off on average (16% of their size). That missed our marks, but beat predicting no change between like cases. The others' mean misses were: HISS 0.36 eV (17%), r²SCAN 0.39 eV (18%). At the Si and Ge of a channel, its barriers counted from H₂ in the gas were on average 0.33 eV too low (21%), and its energies to free an H atom 0.48 eV too high (18%). Some of the measured barriers count from H₂ dissolved in the oxide, which could move that first error by 0.1 eV (6%) either way. Those are all in Si, SiGe, SiC or SiO₂, and no other material's, passivant's or step's energy was checked. r²SCAN's anharmonic X–H stretches were on average 2.6% from 12 measured ones, some of them on free surfaces. That failed our check, as it did no better between like cases than predicting no change. Against 10 measured levels of dangling bonds at Si and SiC under SiO₂, HSE06 was 0.58 eV off on average (28% of the gap). That failed our check, as it did no better between like cases than predicting no change. On Si its +1/0 levels were on average 0.31 eV too low (28%), and its 0/−1 levels 0.13 eV too high (12%). On SiC those of a C adatom over a second-layer C, which may not be the measured centre, were 2.01 eV too high (62%). Against 46 measured levels of main-group defects in bulk crystals, placed in the middle of such stacks' channels, HSE06 gave a value for 43, and was 0.13 eV off on average (7% of the gap). That missed our marks, but beat predicting no change between like cases. Against 24 measured levels of transition metals placed likewise, HSE06 was 0.18 eV off on average (13% of the gap). That passed our check. Against 9 measured levels in insulators, which are less surely assigned, HSE06 gave a value for 7, and was 0.54 eV off on average (8% of the insulator's calculated gap), mostly too low. That missed our marks, but beat predicting no change between like cases. Against 36 measured valence offsets at insulators, HSE06 was 0.73 eV off on average (36% of their size), mostly too low. That missed our marks, but beat predicting no change between like cases. HSE06's isotropic hyperfine couplings were a median of 22% from 9 measured ones. That missed our marks, but beat predicting no change between like cases."], "members": [{"member": "at a depth of 2.1 Å (O98, which was bonded to three Al)", "note": "In HSE06 these two charges are never the lowest together. Bare: In HSE06 the far atoms' potential fits the model of charge +2 poorly, so its correction is less sure. With the passivant: In HSE06 these atoms have left their sites in the clean stack, by up to 2.2 Å: in charge −1, Al23. The energies and levels of such a charge include that rearrangement.", "HSE06": 5.03, "HISS": 5.8, "TASK": 4.71, "r²SCAN": 4.14}, {"member": "at a depth of 2.6 Å (O194, which was bonded to three Al)", "note": "In HSE06 these two charges are never the lowest together. Bare: In r²SCAN charge +2 lies 0.91 eV lower, by its relaxation alone, once the defect has moved to a site nearby, which isn't counted here. With the passivant: In HSE06 these atoms have left their sites in the clean stack, by up to 1.9 Å: in charge −1, F236. The energies and levels of such a charge include that rearrangement. With the passivant: In HSE06's charge −1 the stack has rebonded well beyond the defect, and an atom over 5 Å away has moved by over 1 Å. Its energy and levels include that rearrangement.", "HSE06": 5.07, "HISS": 5.87, "TASK": 4.74, "r²SCAN": 4.09}, {"member": "at a depth of 5.2 Å (O175, which was bonded to four Al)", "note": "In HSE06 these two charges are never the lowest together. Bare: In r²SCAN charge +2 lies 0.46 eV lower, by its relaxation alone, once the defect has moved to a site nearby, which isn't counted here. Bare: In HSE06 these atoms have left their sites in the clean stack, by up to 1.8 Å: in charge +2 and +1, O73. The energies and levels of such a charge include that rearrangement. Bare: In HSE06's charge +2 and +1 the stack has rebonded well beyond the defect, and an atom over 5 Å away has moved by over 1 Å. Its energy and levels include that rearrangement. With the passivant: In HSE06 these atoms have left their sites in the clean stack, by up to 1.7 Å: in charge +1, O188. The energies and levels of such a charge include that rearrangement.", "HISS": 6.6, "TASK": 5.37, "r²SCAN": 4.81}]}, {"quantity": "the level +1/−1 with the passivant, in eV over the valence edge of amorphous Al₂O₃", "methods_and_checks": ["Plane-wave PAW DFT, with waves that fade out about a cutoff of 510 eV and end at 561, the one k-point (¼, ¼, ¼) and 0.01 eV of Gaussian smearing. The meta-GGA r²SCAN and the screened hybrid HSE06 each relaxed all the atoms, at a fixed lattice. The learned potential PET-MAD proposed the forms. Each defect is in its lowest held charge, and a group such as OH is whole unless a note says otherwise. A layer's band edges are calculated apart, in the same functional on a k-mesh, and lined up by the potential at its inner atoms. They are the bulk material's, and lack a thin layer's confinement, though a monolayer's are those of the lone sheet. A crystal's have r²SCAN's shift from spin–orbit coupling, which nothing else has, and a glass's lie in the tails of its bands. Against 10 measured activation energies of H₂'s reaction with dangling bonds and of the H's loss, with zero-point terms, HSE06 was 0.35 eV off on average (16% of their size). That missed our marks, but beat predicting no change between like cases. The others' mean misses were: HISS 0.36 eV (17%), r²SCAN 0.39 eV (18%). At the Si and Ge of a channel, its barriers counted from H₂ in the gas were on average 0.33 eV too low (21%), and its energies to free an H atom 0.48 eV too high (18%). Some of the measured barriers count from H₂ dissolved in the oxide, which could move that first error by 0.1 eV (6%) either way. Those are all in Si, SiGe, SiC or SiO₂, and no other material's, passivant's or step's energy was checked. r²SCAN's anharmonic X–H stretches were on average 2.6% from 12 measured ones, some of them on free surfaces. That failed our check, as it did no better between like cases than predicting no change. Against 10 measured levels of dangling bonds at Si and SiC under SiO₂, HSE06 was 0.58 eV off on average (28% of the gap). That failed our check, as it did no better between like cases than predicting no change. On Si its +1/0 levels were on average 0.31 eV too low (28%), and its 0/−1 levels 0.13 eV too high (12%). On SiC those of a C adatom over a second-layer C, which may not be the measured centre, were 2.01 eV too high (62%). Against 46 measured levels of main-group defects in bulk crystals, placed in the middle of such stacks' channels, HSE06 gave a value for 43, and was 0.13 eV off on average (7% of the gap). That missed our marks, but beat predicting no change between like cases. Against 24 measured levels of transition metals placed likewise, HSE06 was 0.18 eV off on average (13% of the gap). That passed our check. Against 9 measured levels in insulators, which are less surely assigned, HSE06 gave a value for 7, and was 0.54 eV off on average (8% of the insulator's calculated gap), mostly too low. That missed our marks, but beat predicting no change between like cases. Against 36 measured valence offsets at insulators, HSE06 was 0.73 eV off on average (36% of their size), mostly too low. That missed our marks, but beat predicting no change between like cases. HSE06's isotropic hyperfine couplings were a median of 22% from 9 measured ones. That missed our marks, but beat predicting no change between like cases."], "members": [{"member": "at a depth of 2.1 Å (O98, which was bonded to three Al)", "note": "Bare: In HSE06 the far atoms' potential fits the model of charge +2 poorly, so its correction is less sure. With the passivant: In HSE06 these atoms have left their sites in the clean stack, by up to 2.2 Å: in charge −1, Al23. The energies and levels of such a charge include that rearrangement.", "HSE06": 4.61, "HISS": 5.42, "TASK": 4.2, "r²SCAN": 3.75}, {"member": "at a depth of 2.6 Å (O194, which was bonded to three Al)", "note": "Bare: In r²SCAN charge +2 lies 0.91 eV lower, by its relaxation alone, once the defect has moved to a site nearby, which isn't counted here. With the passivant: In HSE06 these atoms have left their sites in the clean stack, by up to 1.9 Å: in charge −1, F236. The energies and levels of such a charge include that rearrangement. With the passivant: In HSE06's charge −1 the stack has rebonded well beyond the defect, and an atom over 5 Å away has moved by over 1 Å. Its energy and levels include that rearrangement.", "HSE06": 4.64, "HISS": 5.47, "TASK": 4.5, "r²SCAN": 3.79}, {"member": "at a depth of 5.2 Å (O175, which was bonded to four Al)", "note": "Bare: In r²SCAN charge +2 lies 0.46 eV lower, by its relaxation alone, once the defect has moved to a site nearby, which isn't counted here. Bare: In HSE06 these atoms have left their sites in the clean stack, by up to 1.8 Å: in charge +2 and +1, O73. The energies and levels of such a charge include that rearrangement. Bare: In HSE06's charge +2 and +1 the stack has rebonded well beyond the defect, and an atom over 5 Å away has moved by over 1 Å. Its energy and levels include that rearrangement. With the passivant: In HSE06 these atoms have left their sites in the clean stack, by up to 1.7 Å: in charge +1, O188. The energies and levels of such a charge include that rearrangement.", "HSE06": 5.11, "HISS": 5.95, "TASK": 4.79, "r²SCAN": 4.27}], "agreement": {"margin": 0.05, "HISS against HSE06": {"on_each_member's_sign": {"agree": 3, "disagree": 0}, "on_each_pair's_order": {"agree": 2, "disagree": 0, "too_close_to_tell": 1}, "mean_difference": 0.827, "mean_absolute_difference_as_percent_of_the_mean_size": 17.3, "mean_absolute_difference_in_changes_between_members_as_percent_of_their_mean_size": 6.0}, "TASK against HSE06": {"on_each_member's_sign": {"agree": 3, "disagree": 0}, "on_each_pair's_order": {"agree": 2, "disagree": 0, "too_close_to_tell": 1}, "mean_difference": -0.29, "mean_absolute_difference_as_percent_of_the_mean_size": 6.1, "mean_absolute_difference_in_changes_between_members_as_percent_of_their_mean_size": 54.0}, "r²SCAN against HSE06": {"on_each_member's_sign": {"agree": 3, "disagree": 0}, "on_each_pair's_order": {"agree": 2, "disagree": 0, "too_close_to_tell": 1}, "mean_difference": -0.85, "mean_absolute_difference_as_percent_of_the_mean_size": 17.8, "mean_absolute_difference_in_changes_between_members_as_percent_of_their_mean_size": 4.0}}}, {"quantity": "the level 0/−1 with the passivant, in eV over the valence edge of amorphous Al₂O₃", "methods_and_checks": ["Plane-wave PAW DFT, with waves that fade out about a cutoff of 510 eV and end at 561, the one k-point (¼, ¼, ¼) and 0.01 eV of Gaussian smearing. The meta-GGA r²SCAN and the screened hybrid HSE06 each relaxed all the atoms, at a fixed lattice. The learned potential PET-MAD proposed the forms. Each defect is in its lowest held charge, and a group such as OH is whole unless a note says otherwise. A layer's band edges are calculated apart, in the same functional on a k-mesh, and lined up by the potential at its inner atoms. They are the bulk material's, and lack a thin layer's confinement, though a monolayer's are those of the lone sheet. A crystal's have r²SCAN's shift from spin–orbit coupling, which nothing else has, and a glass's lie in the tails of its bands. Against 10 measured activation energies of H₂'s reaction with dangling bonds and of the H's loss, with zero-point terms, HSE06 was 0.35 eV off on average (16% of their size). That missed our marks, but beat predicting no change between like cases. The others' mean misses were: HISS 0.36 eV (17%), r²SCAN 0.39 eV (18%). At the Si and Ge of a channel, its barriers counted from H₂ in the gas were on average 0.33 eV too low (21%), and its energies to free an H atom 0.48 eV too high (18%). Some of the measured barriers count from H₂ dissolved in the oxide, which could move that first error by 0.1 eV (6%) either way. Those are all in Si, SiGe, SiC or SiO₂, and no other material's, passivant's or step's energy was checked. r²SCAN's anharmonic X–H stretches were on average 2.6% from 12 measured ones, some of them on free surfaces. That failed our check, as it did no better between like cases than predicting no change. Against 10 measured levels of dangling bonds at Si and SiC under SiO₂, HSE06 was 0.58 eV off on average (28% of the gap). That failed our check, as it did no better between like cases than predicting no change. On Si its +1/0 levels were on average 0.31 eV too low (28%), and its 0/−1 levels 0.13 eV too high (12%). On SiC those of a C adatom over a second-layer C, which may not be the measured centre, were 2.01 eV too high (62%). Against 46 measured levels of main-group defects in bulk crystals, placed in the middle of such stacks' channels, HSE06 gave a value for 43, and was 0.13 eV off on average (7% of the gap). That missed our marks, but beat predicting no change between like cases. Against 24 measured levels of transition metals placed likewise, HSE06 was 0.18 eV off on average (13% of the gap). That passed our check. Against 9 measured levels in insulators, which are less surely assigned, HSE06 gave a value for 7, and was 0.54 eV off on average (8% of the insulator's calculated gap), mostly too low. That missed our marks, but beat predicting no change between like cases. Against 36 measured valence offsets at insulators, HSE06 was 0.73 eV off on average (36% of their size), mostly too low. That missed our marks, but beat predicting no change between like cases. HSE06's isotropic hyperfine couplings were a median of 22% from 9 measured ones. That missed our marks, but beat predicting no change between like cases."], "members": [{"member": "at a depth of 2.1 Å (O98, which was bonded to three Al)", "note": "In HSE06 these two charges are never the lowest together. Bare: In HSE06 the far atoms' potential fits the model of charge +2 poorly, so its correction is less sure. With the passivant: In HSE06 these atoms have left their sites in the clean stack, by up to 2.2 Å: in charge −1, Al23. The energies and levels of such a charge include that rearrangement.", "HSE06": 4.18, "HISS": 5.05, "TASK": 3.68, "r²SCAN": 3.37}, {"member": "at a depth of 2.6 Å (O194, which was bonded to three Al)", "note": "In HSE06 these two charges are never the lowest together. Bare: In r²SCAN charge +2 lies 0.91 eV lower, by its relaxation alone, once the defect has moved to a site nearby, which isn't counted here. With the passivant: In HSE06 these atoms have left their sites in the clean stack, by up to 1.9 Å: in charge −1, F236. The energies and levels of such a charge include that rearrangement. With the passivant: In HSE06's charge −1 the stack has rebonded well beyond the defect, and an atom over 5 Å away has moved by over 1 Å. Its energy and levels include that rearrangement.", "HSE06": 4.21, "HISS": 5.07, "TASK": 4.26, "r²SCAN": 3.5}, {"member": "at a depth of 5.2 Å (O175, which was bonded to four Al)", "note": "In HSE06 these two charges are never the lowest together. Bare: In r²SCAN charge +2 lies 0.46 eV lower, by its relaxation alone, once the defect has moved to a site nearby, which isn't counted here. Bare: In HSE06 these atoms have left their sites in the clean stack, by up to 1.8 Å: in charge +2 and +1, O73. The energies and levels of such a charge include that rearrangement. Bare: In HSE06's charge +2 and +1 the stack has rebonded well beyond the defect, and an atom over 5 Å away has moved by over 1 Å. Its energy and levels include that rearrangement. With the passivant: In HSE06 these atoms have left their sites in the clean stack, by up to 1.7 Å: in charge +1, O188. The energies and levels of such a charge include that rearrangement.", "HSE06": 4.5, "HISS": 5.3, "TASK": 4.21, "r²SCAN": 3.73}], "agreement": {"margin": 0.05, "HISS against HSE06": {"on_each_member's_sign": {"agree": 3, "disagree": 0}, "on_each_pair's_order": {"agree": 2, "disagree": 0, "too_close_to_tell": 1}, "mean_difference": 0.843, "mean_absolute_difference_as_percent_of_the_mean_size": 19.6, "mean_absolute_difference_in_changes_between_members_as_percent_of_their_mean_size": 21.9}, "TASK against HSE06": {"on_each_member's_sign": {"agree": 3, "disagree": 0}, "on_each_pair's_order": {"agree": 1, "disagree": 0, "too_close_to_tell": 2}, "mean_difference": -0.247, "mean_absolute_difference_in_changes_between_members_as_percent_of_their_mean_size": 171.9}, "r²SCAN against HSE06": {"on_each_member's_sign": {"agree": 3, "disagree": 0}, "on_each_pair's_order": {"agree": 2, "disagree": 0, "too_close_to_tell": 1}, "mean_difference": -0.763, "mean_absolute_difference_as_percent_of_the_mean_size": 17.8, "mean_absolute_difference_in_changes_between_members_as_percent_of_their_mean_size": 31.2}}}]}